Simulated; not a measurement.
{"formula": "Na2LiCdCl5", "space_group": "Cmc2_1", "property": "effective masses", "method": {"name": "r²SCAN without spin–orbit coupling or phonons, as the bare bands' conductivity masses, averaged over each edge's carriers at 300 K", "program": "The DFT code and BoltzTraP2 26.3.1", "known_error": "In our tests against HSE06 with spin–orbit coupling, r²SCAN's mean masses were 8% off for the electrons of 12 semiconductors and 13% off for the holes of nine, which were mostly too light."}, "notes": ["A carrier's mass is the harmonic mean over directions.", "The distance to the next band is the least at one k-point, among the states within 0.1 eV of the edge.", "Coordinates of k are in the reciprocal axes of the conventional cell.", "The remaining notes are on the crystal's structure and ground state.", "The gap of a halide in r²SCAN is typically 25 to 35% too narrow, by our tests."], "caution": "The crystal's structure or ground state is in some doubt; see the notes after the results.", "values": {"electron_mass_mₑ": 0.46, "electron_masses_by_direction_mₑ": {"along a": 0.4, "along c": 0.49, "along b": 0.5}, "electron_density_of_states_mass_mₑ": 0.45, "effective_density_of_conduction_states_at_300_K_per_cm3": 7.7e+18, "conduction_bottom_at": "Γ", "distance_to_the_next_conduction_band_eV": 0.63, "hole_mass_mₑ": 2.0, "hole_masses_by_direction_mₑ": {"along b": 1.1, "along a": 3.2, "along c": 4.1}, "hole_density_of_states_mass_mₑ": 4.2, "effective_density_of_valence_states_at_300_K_per_cm3": 2.2e+20, "valence_top_at": "zone-boundary point k = (0, 1, 0)", "distance_to_the_next_valence_band_eV": 0.0}, "structure": {"cell": {"a": 3.884, "b": 16.345, "c": 12.954}, "sites": [["Na", "4a", 0, 0.0807, 0], ["Na", "4a", 0, 0.1237, 0.3309], ["Li", "4a", 0, 0.4389, 0.2226], ["Cd", "4a", 0, 0.2228, 0.6199], ["Cl", "4a", 0, 0.0635, 0.6199], ["Cl", "4a", 0, 0.2668, 0.981], ["Cl", "4a", 0, 0.2913, 0.2603], ["Cl", "4a", 0, 0.3781, 0.6518], ["Cl", "4a", 0, 0.5012, 0.3824]], "relaxed_in": "r²SCAN", "starting_structure": "a calculated one from the Alexandria database"}, "ground_state": {"method": "r²SCAN", "program": "dft", "energy_above_hull_meV_per_atom": 31, "magnetic_order": "none"}, "notes_on_the_results": {"notes": ["The remaining notes are on the crystal's structure and ground state.", "The crystal's relaxation moved far from the starting structure."]}, "run_times": {"this_property": ["r²SCAN single point with band energies, 5 runs (18 atoms, 24 k-points): from 13 s (bands at 34 k-points) to 67 s (bands at 210 k-points) on 16 vCPUs, summing to 3.0 min.", "r²SCAN single point with band energies (18 atoms, 24 k-points, bands at 23 k-points): 26 s on 4 vCPUs (Intel Xeon).", "BoltzTraP2, band interpolation and Boltzmann transport (18 atoms, 11 bands, 478 irreducible k-points): 14 s on 4 vCPUs (Intel Xeon).", "Together these used 51 vCPU-minutes."]}}